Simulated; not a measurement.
{"formula": "SrLa3Cr4O12", "space_group": "Cm", "property": "magnetic ground state among collinear orders", "method": {"name": "r²SCAN+U (U = 1 eV on Cr)", "program": "dft", "known_error": "On oxides and halides with a U in our tests, it told rightly whether a magnet has a net moment or is an antiferromagnet in 158 of 184, missed measured ordered moments by 0.3 μB on average, and gave an order to 10 of 11 that really have none. Its competing phases and elements may have used one too. Put on one zero, their energies agreed within 0.13 meV per atom in nine of ten, but about one magnetic run in fifty ended in another state."}, "notes": ["The moments are spins alone, and a site's is that within a sphere whose radius is about 0.4 of its atom's shortest bond.", "A label such as Cr1 counts that element's sites, in the structure's order."], "caution": "Some of these results are doubtful; see the notes after them.", "structure": {"cell": {"a": 7.792, "b": 7.65, "c": 7.78, "beta": 90.5}, "sites": [["Sr", "2a", 0, 0, 0], ["La", "2a", 0.0008, 0, 0.4942], ["La", "2a", 0.4947, 0, 0.4981], ["La", "2a", 0.5034, 0, 0.9945], ["Cr", "4b", 0.2491, 0.2499, 0.2462], ["Cr", "4b", 0.2489, 0.2498, 0.7487], ["O", "2a", 0.2262, 0, 0.7753], ["O", "2a", 0.2864, 0, 0.2187], ["O", "2a", 0.7161, 0, 0.2806], ["O", "2a", 0.7745, 0, 0.7094], ["O", "4b", 0.2446, 0.2829, 0.9977], ["O", "4b", 0.2488, 0.2152, 0.4974], ["O", "4b", 0.4992, 0.2182, 0.7444], ["O", "4b", 0.4989, 0.2806, 0.2554]], "relaxed_in": "r²SCAN+U (U = 1 eV on Cr)", "starting_structure": "a calculated one from the Materials Project"}, "values": {"magnetic_order": "antiferromagnetic", "kind_of_order_is_decided_in_this_method": true, "net_moment_μB_per_formula_unit": 0.0, "site_moments_μB": {"Cr1": [2.21, -2.21], "Cr2": [2.18, -2.18], "O4": [0.03, -0.03]}, "list_of_orders": [{"order": "spins opposed in none of the Cr1–Cr2 pairs at 3.85 Å, all of the Cr2–Cr2 pairs at 3.87 Å, all of the Cr1–Cr1 pairs at 3.87 Å, none of the Cr1–Cr2 pairs at 3.90 Å, all at 5.44 Å and all at 5.46 Å", "energy_meV_per_magnetic_atom": -38}, {"order": "spins opposed in all of the Cr1–Cr2 pairs at 3.85 Å, half of the Cr2–Cr2 pairs at 3.87 Å, half of the Cr1–Cr1 pairs at 3.87 Å, all of the Cr1–Cr2 pairs at 3.90 Å, all at 5.44 Å and 1/3 at 5.46 Å", "energy_meV_per_magnetic_atom": -35}, {"order": "the ground state's order (spins opposed in all of the Cr1–Cr2 pairs at 3.85 Å, half of the Cr2–Cr2 pairs at 3.87 Å, half of the Cr1–Cr1 pairs at 3.87 Å, all of the Cr1–Cr2 pairs at 3.90 Å, none at 5.44 Å and 2/3 at 5.46 Å)", "energy_meV_per_magnetic_atom": -34}, {"order": "spins opposed in all of the Cr1–Cr2 pairs at 3.85 Å, all of the Cr2–Cr2 pairs at 3.87 Å, all of the Cr1–Cr1 pairs at 3.87 Å, all of the Cr1–Cr2 pairs at 3.90 Å, none at 5.44 Å and none at 5.46 Å", "energy_meV_per_magnetic_atom": -21}, {"order": "parallel spins", "energy_meV_per_magnetic_atom": 0}]}, "ground_state": {"method": "r²SCAN+U", "program": "dft", "energy_above_hull_meV_per_atom": 7}, "notes_on_the_results": {"notes": ["By their coarse meshes of k-points, the list's energies can be several meV off.", "The crystal's relaxation began in space group P1 with 20 atoms in the primitive cell, and ended within 0.03 Å of the higher symmetry of space group Cm.", "Spins are parallel out to 3.83 Å, and opposed in all of the Cr1–Cr2 pairs at 3.87 Å and in all of the Cr1–Cr1 pairs at 3.90 Å. The spins form alternating (1 0 −1) layers, 2.8 Å apart. The pairs that O bridges at over 140° are Cr–O–Cr at 3.83 Å (158 to 164°), all parallel; and Cr–O–Cr at 3.87 Å (165°) and 3.90 Å (165 to 166°), all opposed.", "This is the lowest state found from 19 collinear starts. The list's distances and energies, per Cr, are from rougher runs with fewer k-points, on the structure relaxed from parallel spins. With the two compared states relaxed and with the full k-points, this state lies 44 meV per Cr below parallel spins. The order that is lowest in the list has no final run to set against this one, so the pattern of the opposed spins is in doubt. The list leaves out further states, from −25 up.", "The electrons with a U may settle in several states, and this is the lowest that a search found in this cell.", "The ground state's Fermi level lies about 0.3 eV below a gap of about 2.0 eV, with 2 holes between them for every 40 atoms. A functional without exact exchange, or a high symmetry, can spread out a carrier that the real crystal traps.", "The crystal comes out as a metal with its U, which suits insulators: a U favours moments, and an order of charges or orbitals that would open a gap can be missed."]}}